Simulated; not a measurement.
{"capacitor": "A film of wurtzite AlN (0001), 8 cation planes thick, at the polar bulk's lattice, between Co-ended CoAl(001) electrodes", "model": "It's a periodic stack at 0 K, which starts as one domain with abrupt, coherent interfaces, though the search may move their outermost anions. One slab of the electrode joins the film's top to the next image's bottom, which shorts the capacitor. The cell's area is 58.3 Å², each plane has 7 of the film's cations, and the electrodes are strained onto it. Unless a change is named, the film starts stoichiometric, in whole bilayers. Polarisation is counted from the flat, layered form's, so it points to the metal-polar face.", "method": "Plane-wave PAW DFT in VASP 6.6.1 at 520 eV, with 3 irreducible k-points, Gaussian smearing of 0.15 eV and no spin. For each face the learned potential PET-MAD proposed structures, from a basin-hopping search of the registry and the outermost atoms' places, at one orientation of the electrode. The whole stack's atoms and its third cell vector were then relaxed in r²SCAN+rVV10, with PET-MAD proposing the steps. Every other method is a single point on that structure. A barrier is the distance from the Fermi level to the film's band edge, extrapolated to its outermost cations along the straight line of the electrostatic potential at its middle's atoms, whose slope is the field. In a polar (001) fluorite that line is fitted with a tail from each face, which falls to 31% a plane, so its field is the one that the middle would have without the faces' distortions. r²SCAN+rVV10's edges are those of a crystal that repeats the film's middle, on a Γ-centred mesh and without spin–orbit coupling. Each other method's edges are those, moved by its difference from r²SCAN+rVV10 in the bulk. r²SCAN+rVV10, PBEsol, LDA and RPBE, whose gaps are too small, are each self-consistent in the whole stack. The values with HSE06's edges keep r²SCAN+rVV10's potential and Fermi level in the stack. The polarisation is the Berry phase of the crystal that repeats the middle, and the displacement field adds the electrons' response to the film's field, by PBEsol's optical permittivity. A layer's offset is null where it lacks a fifth or more of the bulk's anions. A contact is a pair within 1.2 times the sum of its covalent radii, and isn't a bond where anions lie between two metals.", "known_errors": "These ideal interfaces miss our marks against measured ones, which are rough, oxidised and full of defects. Our 52 barriers with HSE06's edges are a mean of 0.6 eV (28%) off, counting three that we couldn't calculate as wholly wrong, and their changes between electrodes 0.47 eV (94%), with 71% of signs right. In GaN the Fermi level always came out too near the valence band, by up to 1.2 eV. In our own tests, HSE06 in the whole stack differed from its edges alone by a mean of 0.15 eV, and by up to 0.7 (25%). An electrode twice as thick moved two stacks' barriers by up to 0.07 eV (3%), and Quantum ESPRESSO matched VASP's PBEsol barriers to a mean of 0.01 eV (under 1%). The barriers' changes on switching also miss our mark. Eight are a mean of 0.7 eV (130%) from measured ones, which is worse than guessing no change. SrRuO₃'s screening length on BaTiO₃ is 2.1 and 3.4 times two measured ones. An electrode twice as thick moved two stacks' changes by 0.05 eV (14 and 10%). Faces of nearly the same energy can have very different barriers, and the search can miss a lower one. Between HfO₂, Hf₀.₅Zr₀.₅O₂ and ZrO₂ on one electrode, beyond the usual shift between those films, 30% of the barriers differed by over 0.25 eV (14% of their mean), and the worst by 2.5 eV, which can reverse the change on switching. So such a difference may come from the face that was found, and not from the film or electrode.", "numerical_checks": "The relaxation took 6 DFT points, and left a largest force of 0.024 eV/Å. A single point with spin ended with moments of up to 1.59 µB, on Co, and an energy 1.475 eV a cell lower. A finer k-mesh moves PBEsol's barriers by up to 0.028 eV (0.7% of its gap), and the voltage across the film from -0.516 to -0.546 V (by 6%). Spin moves r²SCAN+rVV10's barriers by up to 0.060 eV (1.2% of its gap), and the voltage across the film from -0.624 to -0.534 V (by 14%).", "the_film's_bulk": {"lattice": "stress-free", "atoms_in_its_cell": 4, "that_cell's_r²SCAN+rVV10_edges_A": [3.101, 3.101, 4.968], "angles_deg": [90.0, 90.0, 120.0], "gaps_eV": {"r²SCAN+rVV10": 4.93, "PBEsol": 4.22, "LDA": 4.32, "RPBE": 4.34, "TASK": 6.01, "HSE06": 5.67}, "the_polar_phase's_r²SCAN+rVV10_polarisation_across_the_film_uC_per_cm2": 135.2, "its_PBEsol_optical_permittivity": 4.7}, "the_electrodes": {"crystal": "CsCl-type CoAl", "face": "Co-ended CoAl(001)", "r²SCAN+rVV10_bulk_a_b_c_A": [2.817, 2.817, 2.817], "principal_strains_to_fit_the_film_percent": [-3.7, -4.7], "atomic_planes": 7, "atoms_in_its_first_plane": {"Co": 8}}, "on_switching": {"about": "The downward state is the upward one inverted. Each polarity has its own lowest interfaces, so these include any change in their bonding or registry, which a real electrode may not follow. The effective screening length is ε₀ times the barrier's change over the displacement field's, and is negative where that bonding outweighs the imperfect screening.", "either_electrode": {"electron_barrier_with_the_polarisation_pointing_away_less_towards_it_eV": {"r²SCAN+rVV10": 0.62, "PBEsol": 0.52, "LDA": 0.52, "RPBE": 0.52, "the_methods_agree_in_sign": "yes", "PBEsol_on_a_finer_k-mesh": 0.55, "r²SCAN+rVV10_with_spin": 0.53}, "r²SCAN+rVV10_effective_screening_length_A": 0.021}}, "polarised_upwards": {"outcome": "It stays polar, with 99% of the bulk's polarisation across its middle.", "between_the_outermost_cation_planes_A": 17.41, "barriers_at_the_bottom_and_top_eV": {"HSE06's edges on r²SCAN+rVV10's line-up": {"for_electrons": [3.21, 2.59], "for_holes": [2.44, 3.06]}, "r²SCAN+rVV10": {"for_electrons": [3.12, 2.5], "for_holes": [1.79, 2.41]}, "PBEsol": {"for_electrons": [2.63, 2.12], "for_holes": [1.57, 2.08]}, "LDA": {"for_electrons": [2.75, 2.22], "for_holes": [1.56, 2.08]}, "RPBE": {"for_electrons": [2.7, 2.17], "for_holes": [1.62, 2.15]}, "PBEsol_on_a_finer_k-mesh": {"for_electrons": [2.66, 2.12], "for_holes": [1.54, 2.09]}, "r²SCAN+rVV10_with_spin": {"for_electrons": [3.09, 2.56], "for_holes": [1.82, 2.35]}}, "upward_field_in_the_film_MV_per_cm": {"r²SCAN+rVV10": -3.6, "PBEsol": -3.0, "LDA": -3.0, "RPBE": -3.0}, "r²SCAN+rVV10_in_the_middle": {"upward_polarisation_of_its_structure_at_no_field_uC_per_cm2": 133.5, "upward_displacement_field_uC_per_cm2": 132.0, "strain_across_the_film_percent": -0.1}, "r²SCAN+rVV10_cation_planes_from_the_bottom": {"height_A": [0.0, 2.48, 4.96, 7.44, 9.93, 12.41, 14.89, 17.41], "cations'_offset_above_their_layer's_anions_A": [0.54, 0.58, 0.58, 0.58, 0.58, 0.58, 0.58, 0.61], "that_offset_in_the_bulk_A": [0.59, 0.59, 0.59, 0.59, 0.59, 0.59, 0.59, 0.59], "states_at_the_Fermi_level_per_eV_and_cation": [0.018, 0.0013, 0.00018, 3.4e-05, 0.00015, 0.0013, 0.014, 0.026], "cations'_mean_Bader_charge_e": [2.4, 2.4, 2.4, 2.4, 2.4, 2.4, 2.4, 2.27]}, "r²SCAN+rVV10_interfaces": {"bottom": {"outermost_cations_to_the_electrode's_first_plane_A": 2.32, "that_plane's_buckling_A": 0.22, "outermost_non-metals'_heights_beyond_those_cations_A": {"N": [0.49, 0.5, 0.51, 0.51, 0.51, 0.64, 0.65]}, "contacts_from_the_film_to_the_electrode": [{"pair": "N–Co", "per_nm2": 15.4, "shortest_and_mean_A": [1.88, 1.97]}, {"pair": "Al–Co", "per_nm2": 20.6, "shortest_and_mean_A": [2.43, 2.78]}], "Bader_charge_of_the_electrode's_nearer_half_e_per_nm2": 3.13, "outermost_non-metals'_mean_Bader_charges_e": {"N": -2.09}, "search": "Of 192 structures relaxed on PET-MAD, no other was distinct and low enough to try in DFT."}, "top": {"outermost_cations_to_the_electrode's_first_plane_A": 1.84, "that_plane's_buckling_A": 0.18, "outermost_non-metals'_heights_beyond_those_cations_A": {"N": [-0.76, -0.74, -0.59, -0.58, -0.55, -0.54, -0.54]}, "contacts_from_the_film_to_the_electrode": [{"pair": "N–Co", "per_nm2": 5.1, "shortest_and_mean_A": [2.32, 2.32]}, {"pair": "Al–Co", "per_nm2": 34.3, "shortest_and_mean_A": [2.35, 2.51]}], "Bader_charge_of_the_electrode's_nearer_half_e_per_nm2": -6.2, "outermost_non-metals'_mean_Bader_charges_e": {"N": -2.33}, "search": "Of 192 structures relaxed on PET-MAD, no other was distinct and low enough to try in DFT."}}, "r²SCAN+rVV10_structure": {"formula": "N56Al80Co32", "cell_A": [[0.0, 5.371, 0.0], [-10.852, 2.685, 0.0], [-1.95, -1.263, 30.313]], "only_these_atoms_are_printed": "those from 0.7 Å inside the outermost cations' planes to 3.7 Å outside", "atoms_x_y_z_A": "Co -8.07 6.35 -2.37; Co -10.84 6.34 -2.36; Co -2.76 3.66 -2.36; Co -8.27 3.68 -2.34; Co -5.58 3.67 -2.33; Co -2.56 0.99 -2.33; Co -5.25 6.35 -2.32; Co -10.84 3.70 -2.15; N -9.31 3.58 -0.65; N -1.50 0.89 -0.64; N -6.16 3.57 -0.51; N -7.75 6.24 -0.51; N -4.64 6.26 -0.51; N -3.06 3.56 -0.50; N -10.83 6.23 -0.49; Al -7.72 2.66 -0.02; Al -3.08 5.35 -0.02; Al -9.28 5.35 0.00; Al -1.52 2.66 0.00; Al -4.61 2.67 0.01; Al -6.19 5.35 0.01; Al -10.83 8.00 0.03; N -9.35 5.39 16.81; N -10.76 2.70 16.83; N -7.66 2.69 16.86; N -4.64 2.68 16.86; N -1.61 2.70 16.87; Al -4.63 6.20 17.32; Al -7.73 6.23 17.35; Al -1.51 0.87 17.35; Al -0.07 3.61 17.42; Al -9.17 3.62 17.43; Al -6.12 3.71 17.48; Al -3.16 3.70 17.48; Co -7.43 2.47 19.17; Co -4.65 2.46 19.17; Co -1.86 2.48 19.17; Co -10.18 7.83 19.23; Co -9.97 5.14 19.25; Co -1.97 5.06 19.33; Co -7.34 5.05 19.35; Co -4.66 5.01 19.35; Al -3.31 1.08 20.60; Al -6.01 6.45 20.61; Al -8.71 6.47 20.64; Al -0.60 1.10 20.64; Al -0.57 3.76 20.67; Al -8.73 3.75 20.68; Al -3.30 3.74 20.70; Al -6.01 3.73 20.71"}}, "run_times": ["r²SCAN+rVV10 relaxation of the film's bulk crystal in VASP (4 atoms): 126 s on 32 vCPUs (AMD EPYC).", "r²SCAN+rVV10, PBEsol, LDA, RPBE, TASK band edges of the film's bulk crystal in VASP (4 atoms): 22 s on 32 vCPUs (AMD EPYC).", "HSE06 band edges of the film's bulk crystal in VASP (4 atoms): 49 s on 32 vCPUs (AMD EPYC).", "r²SCAN+rVV10 Berry phases and PBEsol optical permittivity of the film's bulk crystal in VASP (4 atoms): 206 s on 32 vCPUs (Intel Xeon).", "r²SCAN+rVV10 relaxation of an electrode's bulk crystal in VASP (2 atoms): 168 s on 16 vCPUs (AMD EPYC).", "search for an interface's structure with the learned potential PET-MAD, 2 runs (112 atoms): 587 to 619 s each on 32 vCPUs (AMD EPYC).", "first relaxation of a capacitor with the learned potential PET-MAD (168 atoms): 11 s on 8 vCPUs (Intel Xeon).", "r²SCAN+rVV10 relaxation of a capacitor in VASP, with steps from PET-MAD (168 atoms): 3,129 s on 32 vCPUs (AMD EPYC).", "r²SCAN+rVV10 single point of a capacitor in VASP, with Bader charges by critic2 (168 atoms): 1,145 s on 32 vCPUs (AMD EPYC).", "PBEsol, LDA, RPBE single points of a capacitor in VASP (168 atoms): 1,045 s on 32 vCPUs (AMD EPYC).", "PBEsol single point of a capacitor in VASP (168 atoms): 1,126 s on 32 vCPUs (AMD EPYC).", "r²SCAN+rVV10 single point of a capacitor with spin in VASP (168 atoms): 2,762 s on 32 vCPUs (AMD EPYC).", "single points of a capacitor in VASP, with no result: 1,542 s on 32 vCPUs (AMD EPYC).", "r²SCAN+rVV10 band edges and Berry phase of a crystal that repeats the film's middle in VASP (4 atoms): 36 s on 32 vCPUs (Intel Xeon)."]}